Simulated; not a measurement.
{"formula": "Ba2SrAg", "space_group": "Cmcm", "property": "relaxed structure and formation energy", "method": {"name": "r²SCAN", "program": "dft", "known_error": "On alloys and other crystals with few anions or none in our tests, it missed measured formation enthalpies by 0.05 eV per atom and volumes by 1.5% on average. Its competing phases and elements may have used any of our builds. Put on one zero, their energies agreed within 0.13 meV per atom in nine of ten, but about one magnetic run in fifty ended in another state."}, "notes": ["A learned potential took the relaxation's first steps, and DFT finished it. No distortion of lower symmetry was looked for, except any that an order of spins or orbitals brings, so the crystal may be unstable against one.", "The hull is built from a list of measured and predicted phases of these elements, in the same method. Most of those were relaxed by a learned potential and then loosely by DFT, which in a few left the potential's cell as it was.", "In our tests the cohesive energies of 22 transition metals missed by 0.4 eV per atom on average, and a compound carries its elements' errors in proportion.", "The states at the Fermi level are averaged over about 0.1 eV.", "The formation energy is relative to bcc Ba, fcc Sr (ferromagnetic in r²SCAN, unlike the real metal; the moments lower that metal by about 8 meV per Sr atom) and fcc Ag.", "r²SCAN can give a metal moments that are too large, or that the real one lacks, and can choose the wrong order."], "caution": "Some of these results are doubtful; see the notes after them.", "structure": {"cell": {"a": 4.533, "b": 14.773, "c": 11.418}, "sites": [["Ba", "8f", 0, 0.1386, 0.0705], ["Sr", "4c", 0, 0.4126, 0.25], ["Ag", "4c", 0, 0.7532, 0.25]], "relaxed_in": "r²SCAN", "before_relaxation": {"source": "a calculated one from the Alexandria database", "space_group": "Cmcm", "cell": {"a": 4.544, "b": 14.844, "c": 11.297}, "sites": [["Ba", "8f", 0, 0.1402, 0.0671], ["Sr", "4c", 0, 0.4184, 0.25], ["Ag", "4c", 0, 0.755, 0.25]]}}, "values": {"formation_energy_eV_per_atom": -0.127, "energy_above_hull_meV_per_atom": 26, "cohesive_energy_eV_per_atom": 2.31, "band_gap_eV": 0.0, "states_at_fermi_level_per_eV_per_atom": 0.99, "unenhanced_sommerfeld_coefficient_mJ_per_K2_per_mol_of_atoms": 2.34, "density_g_per_cm3": 4.08, "volume_Å3_per_atom": 47.79, "magnetic_order": "ferromagnetic", "kind_of_order_is_decided_in_this_method": false, "net_moment_μB_per_formula_unit": 0.43, "dimensions_of_bonding": 3, "is_polar": false, "nearest_neighbours_Å": {"Sr–Ag": 3.27, "Ba–Ag": 3.49}, "neighbours": {"Ba": "3 Ag (2 at 3.49 and 1 at 3.99 Å, the nearest two 81° apart), 6 Ba at 4.10 to 4.53 Å and 5 Sr (2 at 4.37, 2 at 4.53 and 1 at 4.54 Å)", "Sr": "2 Ag at 3.27 Å (88° apart), 10 Ba (4 at 4.37, 4 at 4.53 and 2 at 4.54 Å) and 2 Sr at 4.53 Å", "Ag": "2 Sr at 3.27 Å and 6 Ba (4 at 3.49 and 2 at 3.99 Å)"}, "lowest_mixture_of_other_formulas": [{"formula": "Ba13Sr2", "space_group": "P-1", "share_of_atoms": 0.5, "formation_energy_eV_per_atom": -0.022, "structure_is_from": "Alexandria"}, {"formula": "SrAg", "space_group": "Pnma", "share_of_atoms": 0.367, "formation_energy_eV_per_atom": -0.29, "structure_is_from": "the Materials Project"}, {"formula": "BaAg", "space_group": "Pnma", "share_of_atoms": 0.133, "formation_energy_eV_per_atom": -0.267, "structure_is_from": "the Materials Project"}], "energy_above_that_mixture_meV_per_atom": 26}, "notes_on_the_results": {"notes": ["Another structure of this formula, one from Alexandria in space group Pnma, lies 12 meV per atom below the crystal. That structure has a formation energy of −0.138 eV per atom and 47.6 Å³ per atom, and is listed with 16 atoms in its primitive cell. On its own mesh of k-points, that structure's gap is zero in r²SCAN.", "The magnetic order is undecided, since no order with opposed spins was tried."]}, "run_times": {"relaxation_and_ground_state": ["The learned potential PET-MAD, first guess at the structure, which DFT may not use (8 atoms): 11 s on 4 vCPUs (Intel Xeon).", "r²SCAN single point, 4 runs (8 atoms): from 17 s (96 k-points, light settings) to 89 s (96 k-points, spin-polarised, light settings) on 4 vCPUs (Intel Xeon), summing to 3.6 min.", "r²SCAN relaxation, 4 runs (8 atoms): from 17 s (120 k-points, 6 steps) to 5.8 min (288 k-points, spin-polarised, 5 steps) on 16 vCPUs (Intel Xeon), summing to 8.2 min.", "r²SCAN single point with band energies (8 atoms, 288 k-points, bands at 131 k-points, spin-polarised): 97 s on 16 vCPUs (Intel Xeon).", "Together these used 2.9 vCPU-hours."]}}